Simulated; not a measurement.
{"formula": "La3Y2Mg3", "space_group": "Immm", "property": "surface energy and work function", "of": {"face": "(0 0 1)", "terminations": ["LaMg, with Mg at 2.81 Å beneath it as cut", "Mg, with La at 0.09 Å beneath it as cut"]}, "method": {"name": "r²SCAN on a slab", "program": "dft", "known_error": "In our r²SCAN tests on four faces of Fe and Ni, work functions were 0.25 to 1.0 eV too low, and Fe's mean surface energy matched measurement; other magnets' are untested."}, "notes": ["The slab was started in the crystal's magnetic order, and no other was tried at the face.", "The surface stress is rough: in our test on one face of a metal, it went from 0.8 to 1.9 N/m with the mesh and the thickness.", "The cut breaks 18.1 La–Mg (3.41 to 3.49 Å) and 9.1 La–La (4.08 Å) bonds per nm², for the two new faces together.", "The slab's two sides differ, so its energy and stress are their means, and any pair of numbers is in the order of the terminations.", "The slab is bare and stoichiometric. A learned potential (PET-OMat) chose its cut and starting positions, from which r²SCAN relaxed it, with its middle held. A reconstruction may have been missed, and no other thickness was tried."], "caution": "The crystal's structure or ground state is in some doubt; see the notes after the results.", "values": {"mean_surface_energy_J_per_m2": 0.78, "work_function_eV": [3.27, 3.31], "mean_tensile_surface_stress_averaged_over_directions_N_per_m": 0.2, "outer_atoms_move_out_from_slab_middle_A": [{"La": -0.06, "Mg": -0.09}, {"Mg": 0.01}]}, "structure": {"cell": {"a": 3.858, "b": 5.723, "c": 23.122}, "sites": [["La", "2a", 0, 0, 0], ["La", "4j", 0.5, 0, 0.3744], ["Y", "4i", 0, 0, 0.2352], ["Mg", "2c", 0.5, 0.5, 0], ["Mg", "4j", 0.5, 0, 0.1217]], "relaxed_in": "r²SCAN", "starting_structure": "a calculated one from the Alexandria database", "slab": {"atoms": 8, "thickness_A": 11.6, "surface_cell": {"a": 3.86, "b": 5.72, "gamma": 90.0}}}, "ground_state": {"method": "r²SCAN", "program": "dft", "energy_above_hull_meV_per_atom": 24, "magnetic_order": "ferromagnetic", "kind_of_order_is_decided_in_this_method": false}, "notes_on_the_results": {"notes": ["The remaining notes are on the crystal's structure and ground state.", "The magnetic order is undecided, since the lowest states are too close to rank with confidence. DFT often gives a metal weak moments that the real one lacks, so this one's may not be real."]}, "run_times": {"this_property": ["The learned potential PET-OMat, first guess at the structure, which DFT may not use (8 atoms): 10 s on 4 vCPUs (AMD EPYC).", "The learned potential PET-OMat, screening and relaxations of candidate slabs, 3 runs (at most 96 atoms): from 31 s (1 face) to 2.1 min (14 faces) on 16 vCPUs (Intel Xeon), summing to 3.2 min.", "r²SCAN relaxation in a fixed cell, 6 runs (spin-polarised, cell with vacuum): from 48 s (8 atoms, 70 k-points, 4 steps) to 56 min (48 atoms, 20 k-points, 7 steps) on 16 vCPUs (Intel Xeon), summing to 1.9 h.", "r²SCAN single point, 11 runs (spin-polarised): from 1.8 min (8 atoms, 140 k-points, cell with vacuum) to 37 min (48 atoms, 28 k-points, cell with vacuum) on 16 vCPUs (Intel Xeon), summing to 2.1 h.", "Together these used 65 vCPU-hours.", "These runs were for 6 cuts of its faces together."]}}